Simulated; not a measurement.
{"formula": "Ag3TeS", "space_group": "R-3", "property": "optical response and colour of a metal", "method": {"name": "r²SCAN", "program": "dft", "known_error": "In our tests on 21 metals, its reflectance near 633 nm missed the measured one by 4 percentage points in the median, but by 19 to 28 in copper, TiN and AuAl₂, and in an earlier test by 38 in VN."}, "notes": ["The spectrum is that of independent particles, without local fields or spin–orbit coupling. The free electrons' damping isn't calculated, but taken as 0.1 eV. The transitions between bands are smeared by 0.1 eV, and their lifetimes, which would smooth peaks and dips, are left out.", "A reflectance is a flat surface's at normal incidence, and the colour is that of its mirror reflection in daylight. They and ε are means over polarisations. The film is free-standing and has that mean ε, and the sunlight is AM1.5G. The sphere is far smaller than the wavelength, and a value for a range is a mean over photon energy.", "r²SCAN puts the filled d bands of Ag too high, so any transitions from them begin too low, in a true metal by some tenths of an eV.", "The lowest plasmon is taken as the first energy at which ε₁ rises through zero with an ε₂ under 2, or under 5 if that zero is sharp. The strongest peak of energy loss can lie far higher. Over 8 eV ε₁ often grazes zero, so the plasmon can be many eV wide, and another zero could have counted. Its energy hasn't been tested against measurement."], "caution": "The crystal's structure or ground state is in some doubt; see the notes after the results.", "structure": {"cell": {"a": 6.783, "c": 16.428}, "sites": [["Ag", "18f", 0.0307, 0.254, 0.0723], ["Te", "6c", 0, 0, 0.231], ["S", "6c", 0, 0, 0.4365]], "relaxed_in": "r²SCAN", "starting_structure": "a calculated one from the Alexandria database"}, "values": {"unscreened_plasma_energy_of_free_electrons_eV": 1.85, "least_unscreened_plasma_energy_over_polarisations_eV": 1.67, "polarisation_of_plasmon_and_onset": "along c", "lowest_plasmon_eV": 12.66, "interband_onset_eV": null, "reflectance_percent": {"450 nm": 37, "550 nm": 33, "633 nm": 28, "650 nm": 26}, "permittivity_at_633_nm": {"ε1": 8.5, "ε2": 4.4}, "interband_ε2": {"0.5 eV": 46, "0.75 eV": 23, "1 eV": 15, "1.25 eV": 7.9, "1.5 eV": 3.3, "2 eV": 4.6, "3 eV": 10, "5 eV": 7.6}, "colour_CIELAB": {"L*": 63, "a*": -2, "b*": -6, "C*": 6}, "sunlight_absorbed_by_an_opaque_piece_percent": 63, "daylight_through_a_10_nm_film_percent": 48, "width_of_hyperbolic_range_eV": 0.0, "absorption_of_a_small_sphere_in_water_um2_per_um3": {"400 to 700 nm": 9.5, "700 to 1350 nm": 11}, "mean_interband_ε2_from_800_to_2500_nm": 17}, "ground_state": {"method": "r²SCAN", "program": "dft", "energy_above_hull_meV_per_atom": 100, "magnetic_order": "none"}, "notes_on_the_results": {"notes": ["The free electrons' plasma energy is 1.85 eV (1.7 across c and 2.2 along c). The plasmon is given for light polarised along c, where the crystal conducts best. That polarisation's ε₁ first rises through zero at 0.35 eV, but with an ε₂ of 61 that is too damped to count as a plasmon. The lowest zero that is sharp, or has little loss, is the plasmon at 12.66 eV.", "Up to 8 eV, the mean ε₂ of the transitions between bands has a local peak of 12 at 3.5 eV. For light polarised along c, the ε₂ of the transitions between bands is already over 1 at 0.3 eV, the lowest energy that is looked at, so no onset is given. A clear window, in which it stays under 1 just above the plasmon, is looked for only where the plasmon lies under 5 eV.", "Between 0.5 and 5 eV, a small sphere of it in water absorbs with its most prominent peak at 1.36 eV, where its cross-section for each volume is 22 μm² per μm³ and ε is −1.2 + 5.3i for the polarisation that absorbs most. By 5 eV that cross-section has risen further, to 52. The sphere's plasmon needs ε₁ near −3.5 and a small ε₂.", "From 3.70 eV to 4.97 eV, ε₁ is negative for one polarisation and positive for another, and that is the widest of several such stretches. But to count as hyperbolic it has to be larger in size than ε₂ in both, and no such range is 0.05 eV wide. Within that stretch it comes nearest at 4.36 eV, where ε is 2.7 + 7.3i across c and −2.1 + 7.6i along c.", "The remaining notes are on the crystal's structure and ground state.", "Another structure of this formula, one from Alexandria in space group P-1, lies 40 meV per atom below the crystal."]}, "run_times": {"this_property": ["r²SCAN single point with independent-particle optics (10 atoms, 324 k-points, 142 bands, k·p interpolation between the k-points): 3.1 min on 4 vCPUs (Intel Xeon)."]}}